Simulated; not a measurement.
{"material": "Pmmn CuTe(001) on P4/mmm PdHg(101)", "family": "joints between two conductors", "design": {"substrate": "PdHg", "film": "CuTe", "fit": 1}, "method": "One abrupt interface between two stoichiometric slabs in vacuum, at 0 K, with the film strained to the substrate. Indices are on the axes of each space group's standard setting. Each crystal was relaxed beforehand in r²SCAN+rVV10 in VASP. The learned potential PET-MAD ranked its faces and endings, and with D3 chose the arrangement, and but for magnetic metals and some other magnets set the film's thinning and inner displacements and each slab's far face, which DFT holds as they are. r²SCAN+rVV10 in our DFT code (PAW, 480 eV, dipole correction) relaxed up to 6 Å on each side of the interface, and the same atoms of each slab alone, for up to three pairs of endings. The values are those of the pair with the highest work of separation less the cost of its two cuts, which is the potential's less what the bare slabs gain in DFT.", "check_against_measurements": {"summary": "The works were compared with published values for 30 pairs. The 6 pairs of solid elements, whose values rest on estimated surface energies, were 0.27 J/m² off (root mean square), but the 24 of a metal on a carbide, nitride or boride, mostly measured as liquid drops and then raised by 28% (the median by which the solid metals' calculated surface energies exceed their liquids' measured surface tensions), were 1.3 J/m² too high on average, and their differences hardly beat predicting none (1.15 against 1.26 J/m²). The work functions of 41 faces, nearly all of elements, were 0.31 eV off, and 0.11 eV too low on average. Works between other compounds, and the distance, are unchecked. About a fifth of the library was added after this comparison: most of its magnets, ordered alloys and semimetals, every crystal of over 24 atoms, and those with Pr, Nd or a noble gas.", "properties": {"work of separation": {"bar": "missed, with an error in a change of 1.18 J/m², against a bar of 0.45 and 1.44 for predicting no change", "least_change_taken_as_resolved": "1.45 J/m²"}, "contact potential": {"bar": "missed, with an error in a change of 0.41 eV, against a bar of 0.30 and 0.82 for predicting no change", "least_change_taken_as_resolved": "0.45 eV"}}}, "warnings": ["Nothing tests how far the two crystals would react in time, or whether this interface could be grown. Other faces, endings or oxygen contents can give very different values."], "substrate": {"formula": "PdHg", "space_group": "P4/mmm", "lattice_lengths_A": [3.03, 3.03, 3.791], "face": "(101)", "cells_in_the_ending": 1, "outer_planes_before_relaxing": "PdHg, PdHg at 2.4 Å", "on_the_relaxed_bare_face": "each element's outermost atom lies at a depth of 0.0 Å for Hg and 0.3 Å for Pd", "bare_work_function_eV": 4.74}, "film": {"formula": "CuTe", "space_group": "Pmmn", "lattice_lengths_A": [3.195, 3.984, 7.101], "face": "(001)", "cells_in_the_ending": 1, "outer_planes_before_relaxing": "Te, Cu at 1.7 Å, Cu at 2.2 Å", "on_the_relaxed_bare_face": "each element's outermost atom lies at a depth of 0.0 Å for Te and 1.7 Å for Cu", "note": "The lattice lengths are the unstrained crystal's, and the bare levels the strained film's.", "bare_work_function_eV": 4.46}, "fit": "6 cells of CuTe(001) on 5 of PdHg(101), with [010] along [12-1], in 73.5 Å² and 98 atoms; the film is strained by −0.7% and −3.0% in the plane and +1.9% along its normal", "values": {"work_of_separation_J_per_m2": 0.66, "shortest_distance_across_A": 2.81, "contact_potential_eV": -0.28}, "standard_errors": {}, "definitions": {"work_of_separation_J_per_m2": "The energy to part the interface into two relaxed slabs, with the film still strained.", "shortest_distance_across_A": "The shortest distance between an atom of the substrate and one of the film.", "contact_potential_eV": "The film's work function less the substrate's, on the bare faces that join."}, "search": ["the learned potential PET-MAD, with D3's dispersion, relaxed 32 placings, and has a work of separation of 0.82 J/m² for this one", "PdHg ends, before relaxing and in one cell of its face, in PdHg, PdHg at 2.4 Å", "CuTe ends, before relaxing and in one cell of its face, in Te, Cu at 1.7 Å, Cu at 2.2 Å", "PdHg's (101) is (111) on the fcc-like axes that are often used for it"], "other_endings": [], "bonding": "shortest distance across 2.81 Å (Te–Pd, the film's atom first); contacts within 1.17 times their covalent radii and 0.7 Å of both atoms' shortest: Te–Pd 5.4 per nm² at 2.81–3.06 Å, Te–Hg 4.1 per nm² at 2.98–3.09 Å", "structure": {"cell_A": [[-6.06, 4.853, 0.0], [-3.03, -9.706, 0.0], [0.0, 0.0, 38.4]], "symbols": "Pd Hg Pd Hg Pd Hg Pd Hg Pd Hg Pd Hg Pd Hg Pd Hg Pd Hg Pd Hg Pd Hg Pd Hg Pd Hg Pd Hg Pd Hg Pd Hg Pd Hg Pd Hg Pd Hg Pd Hg Pd Hg Pd Hg Pd Hg Pd Hg Pd Hg Te Cu Cu Te Te Cu Cu Te Te Cu Cu Te Te Cu Cu Te Te Cu Cu Te Te Cu Cu Te Te Cu Cu Te Te Cu Cu Te Te Cu Cu Te Te Cu Cu Te Te Cu Cu Te Te Cu Cu Te", "substrate_atoms": 50, "positions_from_the_learned_potential_A": [[-6.07, -2.84, 7.81], [-4.55, -0.44, 7.53], [-6.06, -0.86, 10.05], [-4.55, -3.31, 10.07], [-6.06, -3.78, 12.4], [-4.54, -1.36, 12.4], [-6.05, -1.81, 14.72], [-4.54, -4.22, 14.74], [-6.0, -4.54, 17.11], [-4.55, -2.07, 17.13], [-6.07, 2.02, 7.81], [-7.58, -5.29, 7.53], [-6.06, 4.0, 10.05], [-4.55, 1.54, 10.07], [-6.06, 1.07, 12.4], [-4.54, 3.5, 12.4], [-6.06, 3.05, 14.73], [-4.55, 0.64, 14.74], [-6.02, 0.32, 17.14], [-4.55, 2.8, 17.1], [-3.04, -2.84, 7.81], [-1.52, -0.44, 7.53], [-3.03, -0.86, 10.05], [-1.52, -3.31, 10.07], [-3.03, -3.78, 12.4], [-1.51, -1.36, 12.4], [-3.03, -1.81, 14.72], [-1.52, -4.23, 14.78], [-3.07, -4.56, 17.12], [-1.5, -2.14, 17.11], [-3.04, 2.02, 7.81], [-4.55, -5.29, 7.53], [-6.06, -5.71, 10.05], [-4.55, -8.17, 10.07], [-3.03, 1.07, 12.4], [-4.54, -6.21, 12.4], [-6.05, -6.66, 14.72], [-1.5, 0.63, 14.74], [-3.02, 0.29, 17.02], [-4.53, -6.99, 17.13], [-3.04, -7.69, 7.81], [-7.58, -0.44, 7.53], [-3.03, -5.71, 10.05], [-7.58, -3.31, 10.07], [-3.03, -8.64, 12.4], [-7.57, -1.36, 12.4], [-3.03, -6.66, 14.72], [-7.57, -4.23, 14.78], [-3.05, -9.4, 17.13], [-7.56, -2.09, 17.07], [-4.01, -6.87, 30.87], [-5.52, -5.65, 29.17], [-2.99, -5.65, 28.65], [-4.51, -4.44, 26.95], [-4.01, -6.86, 23.8], [-5.51, -5.64, 22.1], [-3.05, -5.66, 21.59], [-4.51, -4.44, 19.72], [-7.04, -4.44, 30.87], [-8.55, -3.22, 29.17], [-6.02, -3.22, 28.65], [-7.54, -2.02, 26.95], [-7.02, -4.46, 23.81], [-8.55, -3.25, 22.15], [-5.98, -3.24, 21.59], [-7.55, -2.02, 20.0], [-3.0, 0.41, 30.87], [-4.51, 1.63, 29.17], [-5.01, -8.07, 28.65], [-6.53, -6.87, 26.95], [-3.0, 0.42, 23.81], [-4.51, 1.63, 22.13], [-4.98, -8.09, 21.6], [-6.53, -6.89, 19.96], [-6.03, 2.83, 30.87], [-1.48, -0.8, 29.17], [-8.04, -5.65, 28.65], [-3.5, -9.29, 26.95], [-6.03, 2.84, 23.81], [-1.49, -0.81, 22.14], [-8.06, -5.65, 21.6], [-3.48, -9.31, 19.84], [-5.02, -2.02, 30.87], [-6.53, -0.8, 29.17], [-4.0, -0.8, 28.65], [-5.52, 0.41, 26.95], [-5.02, -2.03, 23.8], [-6.54, -0.8, 22.14], [-4.04, -0.78, 21.61], [-5.56, 0.4, 19.84], [-1.99, -4.44, 30.87], [-3.5, -3.22, 29.17], [-7.03, 1.63, 28.65], [-2.49, -2.02, 26.95], [-2.0, -4.43, 23.8], [-3.51, -3.24, 22.1], [-7.02, 1.62, 21.6], [-2.5, -1.99, 19.96]], "relaxed_positions_A": [[-6.07, -2.84, 7.81], [-4.55, -0.44, 7.53], [-6.06, -0.86, 10.05], [-4.55, -3.31, 10.07], [-6.06, -3.78, 12.4], [-4.54, -1.36, 12.4], [-6.06, -1.8, 14.72], [-4.54, -4.21, 14.73], [-6.01, -4.59, 17.07], [-4.55, -2.12, 17.12], [-6.07, 2.02, 7.81], [-7.58, -5.29, 7.53], [-6.06, 4.0, 10.05], [-4.55, 1.54, 10.07], [-6.06, 1.07, 12.4], [-4.54, 3.5, 12.4], [-6.07, 3.06, 14.72], [-4.56, 0.65, 14.73], [-6.03, 0.26, 17.1], [-4.55, 2.73, 17.09], [-3.04, -2.84, 7.81], [-1.52, -0.44, 7.53], [-3.03, -0.86, 10.05], [-1.52, -3.31, 10.07], [-3.03, -3.78, 12.4], [-1.51, -1.36, 12.4], [-3.02, -1.81, 14.72], [-1.52, -4.22, 14.77], [-3.08, -4.64, 17.08], [-1.5, -2.2, 17.1], [-3.04, 2.02, 7.81], [-4.55, -5.29, 7.53], [-6.06, -5.71, 10.05], [-4.55, -8.17, 10.07], [-3.03, 1.07, 12.4], [-4.54, -6.21, 12.4], [-6.06, -6.66, 14.73], [-1.5, 0.64, 14.73], [-3.02, 0.23, 16.99], [-4.54, -7.05, 17.13], [-3.04, -7.69, 7.81], [-7.58, -0.44, 7.53], [-3.03, -5.71, 10.05], [-7.58, -3.31, 10.07], [-3.03, -8.64, 12.4], [-7.57, -1.36, 12.4], [-3.03, -6.66, 14.72], [-7.57, -4.22, 14.76], [-3.05, -9.48, 17.1], [-7.57, -2.16, 17.07], [-4.01, -6.89, 31.04], [-5.52, -5.67, 29.34], [-2.99, -5.67, 28.82], [-4.51, -4.46, 27.13], [-4.01, -6.86, 23.85], [-5.5, -5.65, 22.15], [-3.04, -5.66, 21.64], [-4.5, -4.46, 19.73], [-7.04, -4.46, 31.04], [-8.55, -3.24, 29.34], [-6.02, -3.24, 28.82], [-7.54, -2.03, 27.13], [-7.01, -4.47, 23.86], [-8.56, -3.28, 22.21], [-5.98, -3.26, 21.63], [-7.55, -2.04, 20.04], [-3.0, 0.39, 31.04], [-4.51, 1.61, 29.34], [-5.01, -8.09, 28.82], [-6.53, -6.89, 27.13], [-2.99, 0.39, 23.85], [-4.52, 1.6, 22.18], [-4.99, -8.1, 21.66], [-6.51, -6.9, 19.98], [-6.03, 2.82, 31.04], [-1.48, -0.82, 29.34], [-8.04, -5.67, 28.82], [-3.5, -9.31, 27.13], [-6.03, 2.82, 23.85], [-1.46, -0.8, 22.16], [-8.03, -5.66, 21.64], [-3.47, -9.32, 19.87], [-5.02, -2.04, 31.04], [-6.53, -0.82, 29.34], [-4.0, -0.81, 28.82], [-5.52, 0.39, 27.13], [-5.03, -2.05, 23.85], [-6.52, -0.78, 22.19], [-4.03, -0.81, 21.66], [-5.56, 0.39, 19.87], [-1.99, -4.46, 31.04], [-3.5, -3.24, 29.34], [-7.03, 1.61, 28.82], [-2.49, -2.03, 27.13], [-2.0, -4.45, 23.86], [-3.52, -3.27, 22.17], [-7.04, 1.61, 21.63], [-2.53, -2.02, 19.98]], "largest_force_eV_per_A": 0.014}, "run_times": ["structure search with the learned potential PET-MAD and D3 (98 atoms): 91 s on 16 vCPUs (AMD EPYC).", "r²SCAN+rVV10 relaxation of a slab in our DFT code, 3 runs (48 to 98 atoms): 60 to 164 s each on 16 vCPUs (AMD EPYC, Intel Xeon).", "r²SCAN+rVV10 single point of a slab in our DFT code, 3 runs (48 to 98 atoms): 113 to 583 s each on 16 vCPUs (Intel Xeon)."]}